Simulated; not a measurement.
{"formula": "V5B2P", "space_group": "I4/mcm", "property": "plasma frequency and Fermi velocity", "method": {"name": "r²SCAN", "program": "The DFT code and BoltzTraP2 26.3.1", "known_error": "In our tests on 28 metals, its plasma frequencies missed the measured ones by 13% in the median and were mostly too high, most of all in the magnets Fe and FeSn, at 1.7 and 2.6 times the measured."}, "notes": ["BoltzTraP2 interpolated the bands from 728 irreducible k-points. The sums over the Fermi surface are at 300 K, without spin–orbit coupling. The plasma frequency is Drude's, unscreened. All electrons are taken to have one mean free path λ, which isn't calculated. Correlations that make electrons heavier are left out."], "values": {"plasma_frequency_eV": 2.81, "rms_fermi_velocity_1e5_m_per_s": 3.51, "resistivity_times_mean_free_path_1e-16_ohm_m2": 23.0, "lowest_plasma_frequency_eV": 2.73, "highest_plasma_frequency_eV": 2.96, "resistivity_times_mean_free_path_along_best_axis_1e-16_ohm_m2": 20.8, "resistivity_times_mean_free_path_along_worst_axis_1e-16_ohm_m2": 24.3}, "structure": {"cell": {"a": 5.706, "c": 10.553}, "sites": [["V", "4c", 0, 0, 0], ["V", "16l", 0.1694, 0.6694, 0.14], ["B", "8h", 0.3849, 0.8849, 0], ["P", "4a", 0, 0, 0.25]], "relaxed_in": "r²SCAN", "starting_structure": "a calculated one from the Alexandria database"}, "ground_state": {"method": "r²SCAN", "program": "dft", "energy_above_hull_meV_per_atom": 0, "magnetic_order": "none"}, "notes_on_the_results": {"notes": ["The plasma frequency is 2.73 eV in the ab plane and 2.96 along c, with a root mean square of 2.81. On their own k-mesh, these sums have 0.26 states per eV and atom at the Fermi level.", "The resistivity times λ is 24.3 × 10⁻¹⁶ Ω m² in the ab plane and 20.8 along c, with a harmonic mean of 23.0."]}, "run_times": {"this_property": ["r²SCAN single point with band energies (16 atoms, 245 k-points, bands at 50 k-points): 15 s on 4 vCPUs (AMD EPYC).", "r²SCAN single point with band energies, 6 runs (16 atoms, 245 k-points): from 10 s (bands at 114 k-points) to 27 s (bands at 728 k-points) on 16 vCPUs (AMD EPYC), summing to 2.0 min.", "BoltzTraP2, band interpolation and Boltzmann transport, 4 runs (16 atoms, 10 bands): from 5 s (50 irreducible k-points) to 11 s (728 irreducible k-points) on 4 vCPUs (AMD EPYC), summing to 29 s.", "Together these used 35 vCPU-minutes."]}}